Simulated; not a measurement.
{"property": "capture of carriers at a defect's level", "host": "4H-SiC", "formula": "SiC", "space_group": "P6_3mc", "defect": "Fe on a site of Si", "symbol": "Fe_Si", "level": "(+1/0)", "lies_on": "the hexagonal site of Si", "series": ["Capture at the levels of Fe_Si in 4H-SiC", "Capture at the (+1/0) level of Fe_Si in 4H-SiC, alone and with a neighbouring defect", "Capture at the (+1/0) level of defects on a site of Si in 4H-SiC", "Capture at the (+1/0) level of Fe on a group-IV site, in several hosts"], "method": "Every value is calculated by DFT, and not measured, in our plane-wave PAW DFT code. Each is under its method's name: the screened hybrid HSE06; DD-r²SCAN, which is r²SCAN with a share of 1/ε∞ = 0.151 of unscreened exact exchange; the middle-range hybrid HISS; or plain r²SCAN, whose gap is too narrow. The cell has 160 sites, on r²SCAN's lattice, with a shifted 2×2×2 k-mesh and smooth cutoffs centred on 390 eV (HSE06 and HISS) and 510 eV (DD-r²SCAN and r²SCAN). Each charge's start came from a search of many sites, shapes and spins in r²SCAN and HSE06. HSE06 relaxed those starts. To find two states that a downhill path joins, one charge's structure is then given the other charge and relaxed. Each method relaxed both states at those spins, and followed each along the line through the minima, with closed shells kept unpolarised. Lower electronic states were searched for at both minima's structures, and not at the other points. The points take a looser SCF tolerance than the default, which moved a test's energy by under 0.2 meV. Where the carrier leaves its orbital on the defect, the difference of the two curves is extended as a straight line. Levels have Kumagai and Oba's correction (Phys. Rev. B 89, 195205), and count from that method's own band edges. The ions beyond the cell are added, as a second vibration that a point charge displaces, to the relaxation energies, Huang–Rhys factors, light, barriers and cross-sections. Cross-sections follow Alkauskas, Yan and Van de Walle (Phys. Rev. B 90, 075202), on each method's anharmonic curves. All take HSE06's electron–phonon coupling with the bands within 26 meV of the edge, uncorrected for the cell's charge, and a point charge's Sommerfeld factor at HSE06's harmonic mean mass. That analysis is by our own code. There is no spin–orbit coupling, dispersion term, vibrational entropy or narrowing of the gap by vibrations.", "lab_check": {"result": "This kind missed most of the marks that were set before it was compared with measurements. Only its levels passed. The figures are HSE06's, mostly for Si, Ge and GaN, and no gate oxide or silicon nitride was checked.", "levels": "Passed in HSE06 and DD-r²SCAN, and missed in the other two. 55 of 57 were found, and missed by 0.13 eV on average (10% of the gap), and by up to 0.67. DD-r²SCAN's missed by 0.13, HISS's by 0.18 and r²SCAN's by 0.28. Differences within a host missed by 0.14 eV, which is 90% of their mean size, though those over 0.2 eV had the right sign in 93% of pairs. The only three in oxides (Ga₂O₃ and ZnO) were all about 0.4 eV too shallow (34 to 71% of their depth). HSE06's gaps of GaN and AlN are 8% too narrow, and the other hybrids' 5 to 16% too wide. Oxides' gaps may be further off.", "relaxation_energies": "Missed. 20 were too large by 0.17 eV on average (53% of the measured mean), as an offset and not a factor, and the other hybrids' were larger still. In GaN about 0.07 eV of that comes from how the measured ones are defined. Changes within a host were good to 28%, and those over 0.1 eV had the right sign in 96% of pairs. Ten phonon energies were 37% too low, largely as they leave out the ions beyond the cell.", "light": "Missed. All 16 energies were too low, by 0.45 eV on average (17%; DD-r²SCAN's missed by 12% and HISS's by 11%) and by up to 1.3 in ZnO, though changes over 0.2 eV within a host all had the right sign. Ten widths in GaN were within 11% on average, but their order was unreliable.", "cross_sections": "Missed badly. 30 of 44 got a value. The 16 that release under three times their relaxation energy were off by a median factor of 10, and by up to 10⁵. The other 14 were off by a median factor of about 6,000, and by up to 10¹⁰ or more, nearly all too low, as were all 7 at attractive centres.", "barriers": "Missed. The cross-sections' own had a value for only 11, which missed by 0.02 eV on average, or as much as their size. Of the 16 classical barriers on the curves, 8 were under 0.1 eV, and the rest were 0.12 to 2.3 eV. So a high barrier or a small cross-section here doesn't show that the real capture is slow."}, "known_error": "A random sample, of 69 levels of 25 defects, was repeated in HSE06 in a cell about twice as large, at one k-point. In gaps over 2 eV the levels moved by 0.3% of the gap on average, the relaxation energies by 1.5% of their mean and the barriers by 5% of theirs. In narrower gaps those were 1.3%, 7% and 27%, the last mostly in a few cases. Cross-sections typically moved under twofold, but at worst by over 10⁵ (in Ge). By the later, fuller set of those repeats, about one in nine distances between the minima, and one in seven Huang–Rhys factors, moved by 10% or more. Searching 26 crossings in all coordinates changed their barriers by about 20% of their mean, and lowered 5 by over 0.1 eV. In a small cell, VASP's HSE06 repeated 172 sums of the two relaxation energies to 0.3% of their mean in the wider gaps, and to 0.5% in the narrower. In one more it ended in another electronic state, and was 55% higher. A barrier that rests on an extended curve is rough. Searching 47 defects again, with three times the random moves, found a state that was over 0.1 eV lower at 5 of their 154 stable charges (3%), all in oxides.", "definitions": "Q is the mass-weighted distance along the straight line from the higher charge's minimum (x = 0) to the lower's (x = 1). A charge's relaxation energy is its energy at the other's structure above its own minimum. Its phonon energy is from the cell's curvature along Q about that minimum, and its Huang–Rhys factor counts the phonons in its relaxation. A barrier on the curves is the least classical energy at which the two states meet, with the carrier at its band's edge. Tunnelling or a crossing off the line can make a real activation energy far lower, and a repulsive centre's field adds to it. Marcus's is (released − λ)²/4λ, for the mean relaxation energy λ, where the two are within twofold. A capture is inverted if it releases more than the final charge's relaxation energy. Light's energies are vertical ones, between the level and that band's edge. They're given where they lie in the gap and both charges keep the carrier on the defect, and don't show that it glows. A width is at half height, for a Gaussian. It takes one vibration along the line for all those in the cell, and so is narrower than they would give wherever soft and stiff ones both take part. A cross-section is for direct capture by many phonons alone, into one final structure, and is the coefficient over √(3kT/m), with the density-of-states mass. It leaves out capture through excited or hydrogen-like states, other vibrations, Auger capture and light, so a real one can be far larger. The carrier is taken to be in its band, though many oxides trap holes by themselves. A host's atom between the sites, with an empty site beside it, has sometimes just swung aside by about 1 Å, with its bonds whole. A small v is a vacancy.", "notes_with_values_in_HSE06_unless_they_name_another_method": ["Some of these results are doubtful; see the notes after them."], "band_gap_eV": {"HSE06": 3.14, "DD-r²SCAN": 3.5, "HISS": 3.68, "r²SCAN": 2.61}, "level_above_valence_band_eV": {"HSE06": 0.47, "DD-r²SCAN": 0.6, "HISS": 0.53, "r²SCAN": 0.41}, "distance_between_the_minima_u½Å": {"HSE06": 0.7, "DD-r²SCAN": 0.7, "HISS": 0.75, "r²SCAN": 0.74}, "longest_move_of_an_atom_Å": {"HSE06": 0.06, "DD-r²SCAN": 0.05, "HISS": 0.06, "r²SCAN": 0.07}, "part_of_each_relaxation_energy_from_ions_beyond_the_cell_eV": 0.09, "states": [{"charge": 1, "net_spin_μB": 3, "structure_in_HSE06": "One Fe lies on a 4-fold site of Si, with 4 C at 1.94 to 1.95 Å.", "relaxation_energy_eV": {"HSE06": 0.28, "DD-r²SCAN": 0.28, "HISS": 0.31, "r²SCAN": 0.26}, "phonon_energy_meV": {"HSE06": 56, "DD-r²SCAN": 57, "HISS": 57, "r²SCAN": 53}, "Huang_Rhys_factor": {"HSE06": 4.1, "DD-r²SCAN": 4.1, "HISS": 4.6, "r²SCAN": 4.0}}, {"charge": 0, "net_spin_μB": 4, "structure_in_HSE06": "One Fe lies on a 4-fold site of Si, with 4 C at 1.97 to 1.99 Å.", "relaxation_energy_eV": {"HSE06": 0.3, "DD-r²SCAN": 0.31, "HISS": 0.34, "r²SCAN": 0.3}, "phonon_energy_meV": {"HSE06": 61, "DD-r²SCAN": 62, "HISS": 62, "r²SCAN": 59}, "Huang_Rhys_factor": {"HSE06": 4.3, "DD-r²SCAN": 4.3, "HISS": 4.8, "r²SCAN": 4.4}}], "electron_capture": {"reaction": "Fe_Si(+1) + e⁻ → Fe_Si(0)", "centre": "attractive", "energy_released_eV": {"HSE06": 2.67, "DD-r²SCAN": 2.9, "HISS": 3.15, "r²SCAN": 2.2}, "barrier_rests_on_an_extended_curve_in": "HSE06, DD-r²SCAN, HISS and r²SCAN", "barrier_on_the_curves_eV": {"HSE06": "over 2.5", "DD-r²SCAN": "over 2.5", "HISS": "over 2.5", "r²SCAN": "over 2.5"}, "Marcus's_barrier_eV": {"HSE06": "over 2.5", "DD-r²SCAN": "over 2.5", "HISS": "over 2.5", "r²SCAN": "over 2.5"}, "emitted_light_eV": {"HSE06": 2.37, "DD-r²SCAN": 2.59, "HISS": 2.81, "r²SCAN": 1.89}, "its_width_at_0_K_eV": {"HSE06": 0.37, "DD-r²SCAN": 0.37, "HISS": 0.38}, "absorbed_light_that_frees_the_carrier_eV": {"HSE06": 2.95, "DD-r²SCAN": 3.18, "HISS": 3.46, "r²SCAN": 2.46}, "doubts_on_the_cross_section": "In HSE06 the capture releases over three times its relaxation energy, where one vibration gives far too little, and other routes usually take over. An attractive centre often captures much faster through its hydrogen-like states.", "direct_multiphonon_cross_section_at_300_K_cm²": {"HSE06": "under 1e-24", "DD-r²SCAN": "under 1e-24", "HISS": "under 1e-24", "r²SCAN": "under 1e-24"}, "in_HSE06": {"coupling_eV_per_u½Å": 0.0073, "coupling_taken_at": "Fe_Si(0)", "Sommerfeld_factor_at_300_K": 9.5}}, "hole_capture": {"reaction": "Fe_Si(0) + h⁺ → Fe_Si(+1)", "centre": "neutral", "energy_released_eV": {"HSE06": 0.47, "DD-r²SCAN": 0.6, "HISS": 0.53, "r²SCAN": 0.41}, "barrier_rests_on_an_extended_curve_in": "HSE06, DD-r²SCAN, HISS and r²SCAN", "barrier_on_the_curves_eV": {"HSE06": 0.04, "HISS": 0.05, "r²SCAN": 0.03}, "Marcus's_barrier_eV": {"HSE06": 0.03, "DD-r²SCAN": 0.08, "HISS": 0.03, "r²SCAN": 0.01}, "emitted_light_eV": {"HSE06": 0.19, "DD-r²SCAN": 0.32, "HISS": 0.22, "r²SCAN": 0.15}, "absorbed_light_that_frees_the_carrier_eV": {"HSE06": 0.77, "DD-r²SCAN": 0.91, "HISS": 0.87, "r²SCAN": 0.71}, "direct_multiphonon_cross_section_at_300_K_cm²": {"HSE06": 9.6e-15, "DD-r²SCAN": 3.7e-15, "HISS": 8.8e-15, "r²SCAN": 1.2e-14}, "its_range_among_the_hybrids_in_decades": 0.4, "in_HSE06": {"coupling_eV_per_u½Å": 0.08, "coupling_taken_at": "Fe_Si(+1)", "Sommerfeld_factor_at_300_K": 1.0, "coefficient_at_300_K_cm³_per_s": 8.7e-08, "cross_section_cm²": {"150 K": 1.3e-14, "450 K": 8.4e-15}, "its_activation_energy_near_300_K_eV": -0.01}}, "agreement_between_methods": {"the_level_lies": {"in the gap's lower half": "HSE06, DD-r²SCAN, HISS and r²SCAN"}, "the_lower_barrier_on_the_curves_is": {"the hole's": "HSE06, DD-r²SCAN, HISS and r²SCAN"}, "the_electron's_capture_is": {"inverted": "HSE06, DD-r²SCAN, HISS and r²SCAN"}, "the_hole's_capture_is": {"inverted": "HSE06, DD-r²SCAN, HISS and r²SCAN"}, "range_of_λ_among_the_hybrids_as_percent_of_its_mean": 10}, "atoms_in_HSE06": {"orbital_that_takes_the_carrier": "By Löwdin's projections at x = 0.5 and one k-point, which can make like atoms differ, it has 26% on C2 (mostly p), 25% on C4 (mostly p) and 14% on Fe1 (mostly d), and 7% on the half of the atoms that is furthest from the defect.", "bonds_and_near_distances_that_change_most_Å_from_+1_to_0": ["C2–Si1 1.912 → 1.853", "Si3–C4 1.913 → 1.854", "C3–Fe1 1.946 → 1.985", "C1–Fe1 1.941 → 1.978", "Si2–C2 1.913 → 1.880", "C2–Fe1 1.946 → 1.975"], "columns": "atom | place at x = 0, in Å from the defect's middle | move to x = 1, in Å | moments at x = 0 and 1, in μB | Bader charges likewise", "nearest_atoms": ["Fe1 | 0.00 0.00 0.00 | 0.00 0.01 -0.02 | 3.12 3.51 | 1.18 1.24", "C1 | 0.01 0.00 1.94 | 0.00 -0.01 0.02 | 0.14 0.12 | -2.50 -2.57", "C2 | -1.57 0.91 -0.70 | -0.06 0.00 0.01 | -0.09 0.10 | -2.28 -2.54", "C3 | 0.00 -1.81 -0.70 | 0.00 -0.04 0.01 | -0.09 -0.14 | -2.27 -2.31", "C4 | 1.57 0.91 -0.70 | 0.06 -0.01 0.01 | -0.10 0.09 | -2.27 -2.53", "Si1 | -3.09 -0.02 -0.01 | -0.01 0.03 -0.02 | 0.00 0.03 | 2.84 2.86", "Si2 | -1.52 2.69 -0.01 | -0.02 -0.03 -0.01 | 0.00 0.02 | 2.84 2.84", "Si3 | 3.09 -0.02 0.00 | 0.01 0.02 -0.02 | 0.00 0.03 | 2.84 2.86", "Si4 | -1.53 0.89 -2.59 | -0.01 0.01 0.04 | 0.02 0.03 | 2.87 2.87"]}, "curves_in_HSE06": {"columns": "x | Q in u½Å | the cell's energy in eV above its own minimum, of Fe_Si(+1) | of Fe_Si(0). Brackets mark a point that the curve leaves out, as one charge's electrons are changing their state there or before it, and a dash one that wasn't obtained.", "points": ["-3.75 | -2.64 | 2.597 | –", "-2.74 | -1.93 | 1.398 | –", "-1.79 | -1.26 | 0.598 | –", "-0.86 | -0.61 | 0.140 | (0.587)", "0.00 | 0.00 | 0.000 | 0.216", "0.25 | 0.18 | 0.012 | 0.122", "0.50 | 0.35 | 0.047 | 0.055", "0.75 | 0.53 | 0.106 | 0.014", "1.00 | 0.70 | 0.188 | 0.000", "1.80 | 1.27 | (0.523) | 0.144", "2.62 | 1.85 | – | 0.609", "3.44 | 2.42 | – | 1.411", "4.27 | 3.01 | – | 2.614"]}, "host_crystal": {"primitive_cell_Å": ["3.0779 0.0000 0.0000", "-1.5390 2.6655 0.0000", "0.0000 0.0000 10.0772"], "supercell_matrix": [[0, 4, 0], [2, -1, -1], [-5, -2, 0]], "nearest_image_Å": 12.3, "means_over_directions_in_r²SCAN": {"optical_permittivity": 6.64, "static_permittivity": 10.0, "mean_longitudinal_optical_phonon_meV": 121}, "masses_of_one_band_and_valley_in_HSE06": {"electron": {"density_of_states": 0.35, "harmonic_mean": 0.34}, "hole": {"density_of_states": 1.6, "harmonic_mean": 0.68}}}, "notes_on_the_results": {"notes_with_values_in_HSE06_unless_they_name_another_method": ["In the search for starts Fe_Si(+1) had another spin within 0.1 eV, so its spin is undecided.", "In r²SCAN the search's lowest Fe_Si(+1) had a net spin of 1 μB, but that method's values here are at HSE06's spin.", "At the other charge's structure Fe_Si(0) has a lower electronic state than the one whose values are given: by 0.10 eV in r²SCAN (net spin 0 μB).", "In r²SCAN the carrier changes its orbital on the defect between the minima. The curves keep to one orbital, so barriers beyond that change are less sure."]}, "run_times": ["HSE06 relaxation and search for lower electronic states in our DFT code, 3 runs (160 atoms): 43 to 53 s each on one H100.", "HSE06 in our DFT code: both charges' relaxations, the points of both curves, and the searches for lower electronic states (160 atoms): 326 s on one H100.", "HSE06 relaxation of the perfect supercell, and band edges in the primitive cell, in our DFT code (160 atoms): 12 s on one H200.", "HSE06 electron–phonon couplings with the band edges in our DFT code (160 atoms): 147 s on one H100.", "DD-r²SCAN in our DFT code: both charges' relaxations, the points of both curves, and the searches for lower electronic states (160 atoms): 583 s on one H100.", "DD-r²SCAN relaxation of the perfect supercell, and band edges in the primitive cell, in our DFT code (160 atoms): 15 s on one H200.", "HISS in our DFT code: both charges' relaxations, the points of both curves, and the searches for lower electronic states (160 atoms): 426 s on one H100.", "HISS relaxation of the perfect supercell, and band edges in the primitive cell, in our DFT code (160 atoms): 33 s on one H200.", "r²SCAN in our DFT code: both charges' relaxations, the points of both curves, and the searches for lower electronic states (160 atoms): 3,389 s on 32 vCPUs (AMD EPYC 9755).", "r²SCAN relaxation of the perfect supercell, and band edges in the primitive cell, in our DFT code (160 atoms): 17 s on 32 vCPUs (AMD EPYC)."]}